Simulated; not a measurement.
{"formula": "Mg6Ga5", "space_group": "C2/m", "property": "relaxed structure and formation energy", "method": {"name": "r²SCAN", "program": "dft", "known_error": "On alloys and other crystals with few anions or none in our tests, it missed measured formation enthalpies by 0.05 eV per atom and volumes by 1.5% on average. Its competing phases and elements may have used any of our builds. Put on one zero, their energies agreed within 0.13 meV per atom in nine of ten, but about one magnetic run in fifty ended in another state."}, "notes": ["A learned potential took the relaxation's first steps, and DFT finished it. No distortion of lower symmetry was looked for, except any that an order of spins or orbitals brings, so the crystal may be unstable against one.", "The hull is built from a list of measured and predicted phases of these elements, in the same method. Most of those were relaxed by a learned potential and then loosely by DFT, which in a few left the potential's cell as it was.", "The states at the Fermi level are averaged over about 0.1 eV.", "A label such as Mg1 counts that element's sites, in the structure's order.", "The formation energy is relative to hcp Mg and α-Ga.", "Our list of phases has no other structure of this formula, so none was compared."], "values": {"formation_energy_eV_per_atom": -0.044, "energy_above_hull_meV_per_atom": 124, "cohesive_energy_eV_per_atom": 2.27, "band_gap_eV": 0.0, "states_at_fermi_level_per_eV_per_atom": 0.34, "unenhanced_sommerfeld_coefficient_mJ_per_K2_per_mol_of_atoms": 0.81, "density_g_per_cm3": 3.71, "volume_Å3_per_atom": 20.12, "magnetic_order": "none", "dimensions_of_bonding": 3, "is_polar": false, "nearest_neighbours_Å": {"Ga–Ga": 2.6, "Mg–Ga": 2.78}, "neighbours": {"Mg1": "5 Ga (2 at 2.85, 2 at 2.96 and 1 at 3.05 Å) and 7 Mg at 3.09 to 3.59 Å", "Mg2": "5 Ga at 2.78 to 3.02 Å and 6 Mg at 3.07 to 3.53 Å", "Ga1": "6 Ga (2 at 2.68 and 4 at 2.99 Å) and 6 Mg (4 at 3.00 and 2 at 3.05 Å) [cuboctahedron]", "Ga2": "3 Ga (1 at 2.68 and 2 at 3.03 Å) and 6 Mg (2 at 2.80, 2 at 2.81 and 2 at 2.85 Å)", "Ga3": "5 Ga (1 at 2.60, 2 at 2.99 and 2 at 3.03 Å) and 6 Mg (2 at 2.78, 2 at 2.96 and 2 at 3.02 Å)"}, "lowest_mixture_of_other_formulas": [{"formula": "MgGa", "space_group": "Cmcm", "share_of_atoms": 0.727, "formation_energy_eV_per_atom": -0.173, "structure_is_by_analogy": true}, {"formula": "Mg2Ga", "space_group": "P-62c", "share_of_atoms": 0.273, "formation_energy_eV_per_atom": -0.154, "structure_is_from": "the Materials Project"}], "energy_above_that_mixture_meV_per_atom": 124}, "structure": {"cell": {"a": 8.694, "b": 9.81, "c": 5.395, "beta": 105.83}, "sites": [["Mg", "4i", 0.2973, 0, 0.8029], ["Mg", "8j", 0.2121, 0.3411, 0.7073], ["Ga", "2a", 0, 0, 0], ["Ga", "4g", 0, 0.2736, 0], ["Ga", "4h", 0, 0.1326, 0.5]], "relaxed_in": "r²SCAN", "before_relaxation": {"source": "a calculated one from the Alexandria database", "space_group": "C2/m", "cell": {"a": 8.554, "b": 10.306, "c": 5.384, "beta": 107.11}, "sites": [["Mg", "4i", 0.3045, 0, 0.8127], ["Mg", "8j", 0.2034, 0.3469, 0.6923], ["Ga", "2a", 0, 0, 0], ["Ga", "4g", 0, 0.2733, 0], ["Ga", "4h", 0, 0.1295, 0.5]]}}, "notes_on_the_results": {"notes": ["No moments survive from a start with parallel spins."]}, "run_times": {"relaxation_and_ground_state": ["The learned potential PET-MAD, first guess at the structure, which DFT may not use (11 atoms): 13 s on 4 vCPUs (AMD EPYC).", "r²SCAN single point, 2 runs (11 atoms): 14 s (196 k-points, light settings) and 20 s (48 k-points, spin-polarised) on 4 vCPUs (Intel Xeon).", "r²SCAN single point, 2 runs (11 atoms): 9 s (196 k-points, spin-polarised, light settings) and 17 s (420 k-points) on 16 vCPUs.", "r²SCAN relaxation, 2 runs (11 atoms, 8 steps): 18 s (200 k-points) and 44 s (420 k-points) on 16 vCPUs.", "r²SCAN single point with band energies (11 atoms, 224 k-points, bands at 276 k-points): 13 s on 16 vCPUs (AMD EPYC).", "Together these used 30 vCPU-minutes."]}}